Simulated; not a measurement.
{"formula": "Ca2Cu4AgGa3", "space_group": "P-4m2", "property": "orbital make-up of the electronic states", "method": {"name": "r²SCAN, with Löwdin's projections of the states", "program": "our DFT code", "known_error": "In our tests on 61 crystals, our DFT code and VASP agreed within 0.05 eV on a centre and 1 point on a share nine times in ten, but another choice of orbitals often changes a share by 10 to 60% of itself, and typically moves a centre by 0.1 eV, or by 0.3 for an early metal's d and 0.7 for a metal's p."}, "notes": ["Our DFT code projects the states on free atoms' orbitals, made orthogonal by Löwdin's method, and our own script averages over energy, so counts and shares are approximate.", "A shell's centre is the mean energy of the middle 80% of its filled states, over all its element's atoms, and its marks are the means around their 10% and 90% points. Its count includes its share of the bonds, so a formally empty shell has one too.", "Energies are from the Fermi level, and states are counted down to −12 eV, or −17 for Ga 4s and Ga 4p. A shell may have gaps between its marks, so its centre is a mean and needn't be a level. Weight in a distant band can pull a mark far out, and the centre too.", "Densities of states are of both spins, and are converged to about 5%, except beside narrow peaks and in dips. Those at the Fermi level are averaged over about 0.1 eV, so beside a steep edge they take in its tail.", "The rest of the states lies in shells that aren't named, such as most elements' outer s, or in no orbital, as between the atoms. Most metals' empty p shells aren't projected on, so their neighbours' counts and shares take in part of that weight.", "The empty d shell of Ca is projected on for the shares, and not for the counts.", "The d shell of Ca is wide enough to take in part of the neighbours' states, so its weight at the Fermi level can be too high."], "structure": {"cell": {"a": 4.18, "c": 10.213}, "sites": [["Ca", "2g", 0, 0.5, 0.2435], ["Cu", "1a", 0, 0, 0], ["Cu", "1b", 0.5, 0.5, 0], ["Cu", "2g", 0, 0.5, 0.6436], ["Ag", "1c", 0.5, 0.5, 0.5], ["Ga", "1d", 0, 0, 0.5], ["Ga", "2g", 0, 0.5, 0.8789]], "relaxed_in": "r²SCAN", "starting_structure": "a calculated one from the Alexandria database"}, "values": {"filled_shells": {"Cu 3d": {"electrons_per_atom": 9.7, "centre_eV": -3.2, "lower_mark_eV": -4.1, "upper_mark_eV": -2.5}, "Ag 4d": {"electrons_per_atom": 9.8, "centre_eV": -5.27, "lower_mark_eV": -5.7, "upper_mark_eV": -3.4}, "Ga 4s": {"electrons_per_atom": 1.5, "centre_eV": -6.38, "lower_mark_eV": -8.4, "upper_mark_eV": -1.6}, "Ga 4p": {"electrons_per_atom": 2.9, "centre_eV": -2.54, "lower_mark_eV": -5.4, "upper_mark_eV": -0.4}}, "states_at_the_fermi_level_per_eV_per_atom": 0.43, "mean_states_per_eV_per_atom_in_ranges_from_the_fermi_level": {"−1.5 to 0 eV": 0.4, "−0.3 to 0 eV": 0.41, "0 to 0.3 eV": 0.45, "0 to 1.5 eV": 0.39}, "shares_at_the_fermi_level_percent": {"Ga 4p": 49, "Ca 3d": 19, "Cu 3d": 11, "Ga 4s": 4, "Ag 4d": 1, "the rest": 15}, "states_at_the_fermi_level_per_eV_per_atom_of_its_element": {"Ca 3d": 0.42, "Cu 3d": 0.12, "Ag 4d": 0.058, "Ga 4s": 0.061, "Ga 4p": 0.71}}, "ground_state": {"method": "r²SCAN", "program": "our DFT code", "energy_above_hull_meV_per_atom": 58, "magnetic_order": "none"}, "notes_on_the_results": {"notes": ["Within 1.5 eV of the Fermi level the density of states, per eV and atom and averaged over about 0.1 eV, is highest (0.48) at −0.90 eV. Within 1.5 eV of the Fermi level it is lowest (0.29) at −1.45 eV."]}, "run_times": {"this_property": ["Our DFT code, r²SCAN single point with density of states, 2 runs (10 atoms, 324 k-points, 1,792-point k-mesh for the density of states): 33 to 36 s each on 16 vCPUs (AMD EPYC).", "Of these, the runs added for the analysis of the shells (methods run: r²SCAN) used 8.8 vCPU-minutes.", "Of these, the runs added for the analysis of the Fermi level (methods run: r²SCAN) used 9.6 vCPU-minutes.", "A calculation may also rest on runs that weren't added for it."]}}